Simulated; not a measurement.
{"material": "amorphous Ti₃₉Hf₃₇Zr₂₄ oxide", "nominal_atomic_percent": {"Hf": 12.33, "O": 66.67, "Ti": 13.0, "Zr": 8.0}, "how_its_cells_were_made": "The learned potential PET-MAD-S 1.6 cooled 6 melts of about 100 atoms (starting temperature 4000 to 4500 K) at 87 to 99 K/ps, with its pressure corrected to DFT's, to 45% of their starting temperature, and then to 300 K in a few ps. VASP, in r²SCAN+rVV10 without spin, then relaxed each glass's atoms and volume at 0 K. Springs kept the hot anions from pairing. So fast a quench leaves more disorder than a real glass has, and the composition may really crystallise or unmix.", "cell": "Number 3 of 6. One cell's values scatter about the glass's.", "atoms_in_the_cell": {"Hf": 13, "O": 68, "Ti": 13, "Zr": 8}, "structure": {"method": "A learned potential's quench, last relaxed in r²SCAN+rVV10 by our DFT code.", "cubic_cell_side_angstrom": 10.704, "positions_angstrom": {"Hf": [[9.53, 6.26, 7.88], [0.8, 6.56, 0.48], [5.91, 2.71, 3.96], [2.0, 1.04, 8.44], [2.55, 2.97, 4.97], [2.94, 5.07, 2.57], [4.49, 9.34, 7.68], [8.26, 8.32, 0.22], [4.48, 6.44, 6.03], [9.24, 3.68, 4.88], [9.72, 9.13, 5.3], [7.79, 3.05, 1.19], [1.52, 8.02, 7.69]], "O": [[5.2, 5.07, 10.27], [2.78, 0.22, 1.3], [8.93, 9.84, 9.71], [7.34, 4.16, 4.56], [8.26, 7.29, 9.08], [4.6, 2.73, 5.68], [7.98, 8.0, 5.76], [3.89, 8.2, 1.27], [10.09, 8.37, 7.36], [1.49, 6.6, 2.44], [10.6, 1.27, 8.2], [6.77, 1.51, 0.43], [8.79, 10.66, 6.85], [4.44, 2.71, 8.81], [6.7, 1.46, 5.46], [0.84, 6.12, 6.64], [4.69, 6.1, 2.31], [2.77, 9.24, 3.49], [3.63, 0.13, 9.2], [9.87, 5.14, 3.78], [7.38, 1.57, 2.86], [2.23, 1.14, 4.23], [6.03, 10.69, 8.07], [8.74, 2.61, 6.82], [3.92, 3.42, 3.4], [9.01, 5.45, 6.12], [0.06, 4.76, 0.55], [0.13, 0.59, 1.36], [5.49, 5.06, 7.24], [3.27, 6.64, 4.27], [9.8, 7.51, 4.13], [1.51, 8.81, 0.66], [6.27, 3.91, 2.24], [3.2, 8.37, 9.17], [7.86, 4.94, 8.38], [10.28, 4.36, 8.4], [4.89, 1.14, 2.96], [7.51, 6.59, 2.53], [1.13, 8.38, 5.46], [3.16, 4.76, 6.15], [2.9, 10.34, 6.67], [3.03, 4.76, 8.6], [5.56, 7.58, 7.81], [7.03, 2.24, 8.54], [0.1, 9.96, 3.53], [1.68, 2.48, 9.79], [6.47, 7.31, 0.18], [0.44, 3.2, 5.94], [5.37, 9.55, 5.83], [1.08, 9.83, 8.67], [5.22, 10.18, 0.25], [0.7, 6.76, 9.09], [3.29, 7.77, 6.75], [2.67, 5.19, 0.55], [4.21, 2.49, 0.56], [2.44, 2.49, 7.08], [8.14, 9.98, 4.22], [1.66, 4.55, 4.1], [5.68, 9.03, 3.1], [0.43, 10.65, 5.99], [7.63, 4.85, 0.33], [9.52, 2.66, 2.17], [9.15, 2.68, 10.26], [9.6, 1.65, 4.59], [5.93, 7.03, 4.75], [1.92, 2.99, 1.96], [8.11, 9.91, 1.58], [9.82, 7.46, 0.86]], "Ti": [[3.35, 9.36, 0.02], [3.38, 1.86, 2.03], [10.29, 1.52, 6.33], [6.4, 5.72, 1.43], [3.71, 4.09, 10.19], [2.07, 10.1, 5.02], [7.28, 1.08, 7.03], [6.62, 8.93, 4.81], [8.62, 3.33, 8.63], [1.29, 10.0, 2.0], [4.17, 7.89, 3.01], [4.35, 3.67, 7.23], [9.94, 10.08, 8.34]], "Zr": [[8.08, 6.33, 4.44], [5.47, 1.2, 9.66], [6.42, 6.26, 9.06], [0.83, 6.46, 4.39], [9.29, 0.58, 2.82], [1.38, 4.39, 7.57], [0.31, 2.84, 0.64], [6.25, 10.69, 1.92]]}}, "density": {"method": "The volume that VASP's r²SCAN+rVV10 gave after the learned potential's quench.", "known_error": "It was 4% from the measured density (root mean square) in 45 oxide glasses and dense films.", "g_per_cm3": 6.44}, "thermal_conductivity": {"method": "Calculated by the harmonic theory of Allen and Feldman, in r²SCAN+rVV10 without spin, by our plane-wave PAW DFT code. That relaxed the cell's atoms again at its volume, to 0.003 eV/Å, and found its force constants by perturbation theory, at 500 eV and Γ. They were interpolated to 4×4×4 wavevectors, with the long-ranged forces of the Born charges. A mode's diffusivity sums its couplings to the others by the heat flux, and we gave that sum's delta function a Gaussian's standard deviation of 1.2 meV, which is four spacings of the lower half of the modes. The modes have Bose–Einstein statistics, and the structure is frozen at every temperature. Anharmonicity, the long free paths of sound waves, any electrons' heat and a film's interfaces are left out.", "known_error": "It usually reads low, and it failed its check on films. For about 55 bulk oxide glasses at room temperature, it gave a median 0.8 of the measured value, and 0.65 to 1.1 for eight in ten. About a quarter of those were measured as diffusivities, which we multiplied by our own heat capacities. For 19 oxide and nitride films the median was 0.8 too, but that range was 0.5 to 1.6, and it predicted the changes between one laboratory's films no better than assuming none. In–Zn and In–Ga–Zn oxides read 0.45 to 0.75, and no oxide of Hf or Zr could be checked. Other temperatures are nearly unchecked, and the cold values can be much lower still, as Si₃N₄'s was at 100 K.", "at_300_k_w_per_m_k": 0.915, "along_x_y_and_z_at_300_k_w_per_m_k": [0.965, 0.876, 0.903], "by_temperature_w_per_m_k": {"100 K": 0.41, "150 K": 0.595, "200 K": 0.736, "250 K": 0.84, "300 K": 0.915, "400 K": 1.01, "500 K": 1.06, "600 K": 1.1}}, "dielectric_response": {"method": "Perturbation theory in r²SCAN+rVV10 by our DFT code, on a shifted 2×2×2 mesh, with the ions' part from the harmonic modes at Γ. One soft mode can dominate that part in a cell.", "known_error": "These weren't themselves checked against measurements. In 356 oxide cells both constants were a median 2% above those of a method in VASP, whose static constant erred by about 25% against measured oxides. That one was 1.6 to 1.8 times too high for five of nine films with much La or Zr, and only 0.4 to 0.6 of the four highest measured constants, those of Nb₂O₅, SrTa₂O₆, LaLuO₃ and a bismuth borate.", "electronic_dielectric_constant": 4.82, "static_dielectric_constant": 21.4, "mean_born_charges_e": {"Hf": 5.15, "O": -2.55, "Ti": 4.86, "Zr": 5.38}}, "run_times": ["r²SCAN+rVV10 relaxation, perturbation theory with a field and Allen–Feldman sums in our DFT code (102 atoms): 675 s on 16 vCPUs (AMD EPYC)."]}